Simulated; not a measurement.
{"property": "the formation energy and dipole of a step, from a vicinal face", "crystal": "CoSi₂, in the fluorite structure", "terrace": "(111)", "step": "the open step along [11-2]", "vicinal_face": "(132)", "PBEsol_sizes_ang": {"terraces' width": 7.51, "step's period": 6.51, "step's height": 3.07}, "series": ["The open step along [11-2] on CoSi₂(111), by the terraces' width", "The open step along [11-2] between (111) terraces, on the (132) faces of fluorite crystals, by the crystal"], "method": "Plane-wave PAW DFT in VASP 6.6.1, in r²SCAN+rVV10, PBEsol, RPBE and LDA, with the datasets Si and Co (made for PBE), a cutoff of 400 eV and 0.3 eV of first-order Methfessel–Paxton smearing, from which the energies are extrapolated to none. In rVV10, b is 11.95. PBEsol relaxed the atoms, keeping their symmetry, until no force passed 0.010 eV/Å, with rough real-space projectors and 16 k-points in the whole zone. Each method's energy is a single point on that structure, stretched to the method's own bulk lattice, on 72 k-points in PBEsol and as dense a mesh in the others. Each slab's energy includes a small correction for the truncation of its Ewald sum. The runs have no spin. There is no spin–orbit, zero-point or thermal term. No reconstruction was tried, though some real faces and edges have one.", "definitions": "A vicinal face is a regular staircase of terraces and steps, each one layer high. The step's energy is the face's energy less that of its terraces, for each period or length of step, so it includes the steps' interaction at this spacing. The terraces' part is read from a straight line through the energies of relaxed flat slabs of 3 to 8 layers, whose single points have 867 k-points, at as many Co atoms for the area projected on the terrace. That fit, and the mean that gives the terrace's work function, weight the thicker slabs more. A layer is the three atomic planes Si–Co–Si, and the terrace ends in a whole one. The edge can end at different rows of atoms, and 3 such endings are given, from the lowest in PBEsol up. Each is the one that lacks fewest neighbours for its composition, of those in which each of the layer's planes ends in a whole row. Compositions that are off by 1.5 atoms or more in each period weren't tried, nor edges with a singly bonded atom. No edge with partly filled rows or swapped atoms was tried. An edge with more or less Si has an energy that depends on the chemical potentials. It's given midway between the limits that the pure elements set at 0 K, and at each limit, though other compounds may narrow that range. The dipole is the fall in the work function from the flat terrace's, times the face's area for each period of step and the vacuum's permittivity, and is positive with its positive end outward. Each slab was cut from the bulk crystal with a centre of inversion, so that its two faces are alike, and no atom is held. Lengths are in Å, and atoms are listed from the outermost in. Neighbours are those within 2.76 Å as cut. An atom's move and the mean change in its distances to them are from the slab as cut. Its d centre is the mean energy of its filled d states, relative to the Fermi level.", "known_errors": "This method missed our check against 13 measured step energies, some of which are free energies at high temperature. r²SCAN+rVV10's median error was 17% (PBEsol 11%, LDA 14%, RPBE 41%), within our mark of 20%, but only 61% of clearly different pairs came in the right order, where we asked for 80%. Its eight values on Cu, Ag, Pt and Pb were all within 20%, and two on TiN(100) within 31%. On Nb(110) it was five times the measured value, whose surface probably held oxygen. Its dipoles were 28% under the measured one on Cu(111), and 76% under on Pt(111). In PBEsol tests, steps' energies on Cu(111), Cu(100), Ru(0001), Mo(110) and Ir(111) stayed within ±1.5% in slabs 16 to 24 Å thick. Al's were up to 17% higher at 18 Å than at 24 Å with a denser k-mesh and wider smearing, and their dipoles were up to 3.5 times as large, or of the other sign. From 24 to 36 Å, four of Al's then stayed within ±3%, though their dipoles still moved by 10 to 28%. One on Ir(110) varied by ±9% from 18 to 30 Å, one on Pb(100) by ±10% from 18 to 24 Å, and one on Pb(111) by ±13% from 18 to 36 Å. On wide terraces of Cu and Ag, a k-mesh 1.7 times as dense each way moved them by 1 to 3%. Relaxing in each method moved those on Cu, Ru, Mo and TiN(100) by at most 0.5%. None of 13 steps found a lower structure when shaken in a cell twice as long.", "endings": [{"ending": "the first, in which the atom with fewest neighbours is Si, with 5, and each period has 1 more Si atom than the crystal and its terraces would have", "step_energy_meV_per_period": {"r²SCAN+rVV10": 1378, "PBEsol": 1353, "RPBE": 1219, "LDA": 1419}, "step_energy_meV_per_ang": {"r²SCAN+rVV10": 212.0, "PBEsol": 208.0, "RPBE": 184.9, "LDA": 219.2}, "agreement": "The methods agree on its sign, and their range is 15% of their mean.", "step_energy_at_the_Co-rich_limit_meV_per_period": {"r²SCAN+rVV10": 1702, "PBEsol": 1791, "RPBE": 1537, "LDA": 1881}, "step_energy_at_the_Si-rich_limit_meV_per_period": {"r²SCAN+rVV10": 1054, "PBEsol": 916, "RPBE": 902, "LDA": 957}, "changes_in_PBEsol's_energy_per_period_in_numerical_checks": {"a slab about 13 Å thick in place of 18": "-27 meV (2%)", "a k-mesh about 1.25 times as coarse each way": "-3 meV (0%)", "the two flat slabs of the nearest thicknesses in place of the line through all": "-11 meV (1%)"}, "trial_with_spin": "In r²SCAN+rVV10, on the relaxation's k-mesh and begun with 1 μB on each transition-metal atom, the thinner slab kept no moment over 0.05 μB.", "vicinal_face's_surface_energy_J_per_m2": {"r²SCAN+rVV10": 2.229, "PBEsol": 2.032, "RPBE": 1.608, "LDA": 2.122}, "vicinal_face's_work_function_eV": {"r²SCAN+rVV10": 5.05, "PBEsol": 4.94, "RPBE": 4.8, "LDA": 5.08}, "step_dipole_debye_per_period": {"r²SCAN+rVV10": 0.336, "PBEsol": 0.271, "RPBE": 0.265, "LDA": 0.261}, "change_in_PBEsol's_dipole_on_the_thinner_slab": "+0.032 debye (12%)", "in_PBEsol": {"missing_neighbours_per_period_beyond_the_terraces'": 4.0, "fall_in_the_step's_energy_by_relaxation_meV_per_period": 139, "slab": {"face": "(132)", "atoms": {"Si": 48, "Co": 23}, "thickness_in_the_terrace's_layers": 5.7, "cell_ang": [[6.508, 0.0, 0.0], [-2.169, 8.116, 0.0], [0.0, 0.0, 29.0]], "upper_face's_atoms_that_lack_neighbours": ["Si at 3.19 2.65 22.81; 5 neighbours; moved by -0.06 +0.04 -0.21; bonds -3.6%", "Co at 1.05 2.93 22.25; 6 neighbours; moved by -0.03 +0.03 -0.06; bonds -1.7%; d centre -2.10 eV", "Si at 2.07 4.90 22.21; 6 neighbours; moved by -0.10 -0.03 -0.11; bonds -2.2%", "Si at 0.03 0.90 22.18; 6 neighbours; moved by +0.03 +0.03 -0.13; bonds -2.1%", "Co at 4.34 1.16 21.65; 7 neighbours; moved by +0.00 +0.00 +0.05; bonds -0.3%; d centre -2.23 eV", "Si at 5.40 3.23 21.61; 8 neighbours; moved by -0.03 +0.04 +0.01; bonds -0.7%", "Si at 1.09 7.27 21.60; 7 neighbours; moved by +0.01 +0.02 +0.00; bonds -0.3%", "Si at 4.36 5.48 20.95; 8 neighbours; moved by +0.02 -0.02 +0.06; bonds +0.4%", "Co at -1.07 7.48 20.93; 7 neighbours; moved by +0.02 -0.06 +0.04; bonds -0.3%; d centre -2.18 eV"]}}}, {"ending": "the second, in which the atom with fewest neighbours is Si, with 5, and each period has no excess of either element", "step_energy_meV_per_period": {"r²SCAN+rVV10": 1861, "PBEsol": 1862, "RPBE": 1511, "LDA": 1964}, "step_energy_meV_per_ang": {"r²SCAN+rVV10": 286.3, "PBEsol": 286.1, "RPBE": 229.1, "LDA": 303.4}, "agreement": "The methods agree on its sign, and their range is 25% of their mean.", "changes_in_PBEsol's_energy_per_period_in_numerical_checks": {"a slab about 13 Å thick in place of 18": "-1 meV (0%)", "a k-mesh about 1.25 times as coarse each way": "-2 meV (0%)", "the two flat slabs of the nearest thicknesses in place of the line through all": "-11 meV (1%)"}, "trial_with_spin": "In r²SCAN+rVV10, on the relaxation's k-mesh and begun with 1 μB on each transition-metal atom, the thinner slab kept no moment over 0.05 μB.", "vicinal_face's_surface_energy_J_per_m2": {"r²SCAN+rVV10": 2.376, "PBEsol": 2.186, "RPBE": 1.694, "LDA": 2.289}, "vicinal_face's_work_function_eV": {"r²SCAN+rVV10": 5.0, "PBEsol": 4.91, "RPBE": 4.73, "LDA": 5.09}, "step_dipole_debye_per_period": {"r²SCAN+rVV10": 0.405, "PBEsol": 0.31, "RPBE": 0.366, "LDA": 0.258}, "change_in_PBEsol's_dipole_on_the_thinner_slab": "+0.037 debye (12%)", "in_PBEsol": {"missing_neighbours_per_period_beyond_the_terraces'": 4.0, "fall_in_the_step's_energy_by_relaxation_meV_per_period": 89, "slab": {"face": "(132)", "atoms": {"Si": 46, "Co": 23}, "thickness_in_the_terrace's_layers": 5.7, "cell_ang": [[6.508, 0.0, 0.0], [-2.169, 8.116, 0.0], [0.0, 0.0, 27.6]], "upper_face's_atoms_that_lack_neighbours": ["Co at 1.08 2.91 21.56; 5 neighbours; moved by -0.01 +0.01 -0.05; bonds -1.6%; d centre -1.81 eV", "Si at 2.12 4.91 21.53; 5 neighbours; moved by -0.05 -0.02 -0.08; bonds -2.1%", "Si at -0.02 0.90 21.44; 6 neighbours; moved by -0.02 +0.03 -0.17; bonds -2.9%", "Co at 4.30 1.17 20.92; 6 neighbours; moved by -0.03 +0.01 +0.02; bonds -0.3%; d centre -1.95 eV", "Si at 1.10 7.20 20.87; 7 neighbours; moved by +0.02 -0.04 -0.03; bonds -0.4%", "Si at 5.46 3.16 20.86; 7 neighbours; moved by +0.04 -0.03 -0.04; bonds -1.6%", "Si at 4.35 5.50 20.29; 8 neighbours; moved by +0.01 -0.01 +0.10; bonds +1.0%", "Co at -1.08 7.49 20.25; 7 neighbours; moved by +0.00 -0.05 +0.06; bonds +0.1%; d centre -2.16 eV", "Si at 2.15 1.47 20.19; 9 neighbours; moved by -0.02 +0.02 +0.00; bonds -0.4%"]}}}, {"ending": "the third, in which the atom with fewest neighbours is Co, with 4, and each period has 1 fewer Si atom than the crystal and its terraces would have", "step_energy_meV_per_period": {"r²SCAN+rVV10": 2233, "PBEsol": 2204, "RPBE": 1688, "LDA": 2341}, "step_energy_meV_per_ang": {"r²SCAN+rVV10": 343.5, "PBEsol": 338.7, "RPBE": 256.0, "LDA": 361.6}, "agreement": "The methods agree on its sign, and their range is 31% of their mean.", "step_energy_at_the_Co-rich_limit_meV_per_period": {"r²SCAN+rVV10": 1909, "PBEsol": 1766, "RPBE": 1370, "LDA": 1879}, "step_energy_at_the_Si-rich_limit_meV_per_period": {"r²SCAN+rVV10": 2557, "PBEsol": 2642, "RPBE": 2006, "LDA": 2803}, "changes_in_PBEsol's_energy_per_period_in_numerical_checks": {"a slab about 13 Å thick in place of 18": "-20 meV (1%)", "a k-mesh about 1.25 times as coarse each way": "-3 meV (0%)", "the two flat slabs of the nearest thicknesses in place of the line through all": "-38 meV (2%)"}, "trial_with_spin": "In r²SCAN+rVV10, on the relaxation's k-mesh and begun with 1 μB on each transition-metal atom, the thinner slab kept no moment over 0.05 μB.", "vicinal_face's_surface_energy_J_per_m2": {"r²SCAN+rVV10": 2.489, "PBEsol": 2.29, "RPBE": 1.747, "LDA": 2.404}, "vicinal_face's_work_function_eV": {"r²SCAN+rVV10": 4.68, "PBEsol": 4.61, "RPBE": 4.43, "LDA": 4.8}, "step_dipole_debye_per_period": {"r²SCAN+rVV10": 0.852, "PBEsol": 0.733, "RPBE": 0.798, "LDA": 0.659}, "change_in_PBEsol's_dipole_on_the_thinner_slab": "+0.013 debye (2%)", "in_PBEsol": {"missing_neighbours_per_period_beyond_the_terraces'": 4.0, "fall_in_the_step's_energy_by_relaxation_meV_per_period": 163, "slab": {"face": "(132)", "atoms": {"Co": 24, "Si": 46}, "thickness_in_the_terrace's_layers": 6.0, "cell_ang": [[6.508, 0.0, 0.0], [-2.169, 8.116, 0.0], [0.0, 0.0, 28.3]], "upper_face's_atoms_that_lack_neighbours": ["Co at 2.69 3.81 22.17; 4 neighbours; moved by -0.02 +0.04 -0.15; bonds -2.9%; d centre -1.57 eV", "Si at 1.61 1.86 22.10; 6 neighbours; moved by -0.02 +0.12 -0.21; bonds -3.5%", "Co at -0.58 2.09 21.57; 6 neighbours; moved by -0.04 +0.06 -0.03; bonds -0.8%; d centre -2.00 eV", "Si at 0.54 4.07 21.55; 7 neighbours; moved by +0.00 +0.01 -0.06; bonds -1.5%", "Si at 4.87 0.04 21.47; 6 neighbours; moved by -0.01 +0.04 -0.14; bonds -2.2%", "Co at 2.69 0.29 20.92; 7 neighbours; moved by -0.02 +0.00 +0.03; bonds -0.3%; d centre -2.20 eV", "Si at -0.53 6.37 20.89; 7 neighbours; moved by +0.02 +0.00 -0.01; bonds -0.3%", "Si at 3.78 2.35 20.86; 9 neighbours; moved by -0.01 +0.03 -0.03; bonds -1.1%", "Co at 3.81 6.62 20.25; 7 neighbours; moved by +0.02 -0.05 +0.07; bonds -0.1%; d centre -2.18 eV", "Si at 2.71 4.64 20.12; 9 neighbours; moved by +0.00 +0.00 -0.06; bonds -1.0%"]}}}], "terrace's_surface_energy_J_per_m2": {"r²SCAN+rVV10": 1.955, "PBEsol": 1.751, "RPBE": 1.348, "LDA": 1.822}, "terrace's_work_function_eV": {"r²SCAN+rVV10": 5.29, "PBEsol": 5.13, "RPBE": 4.99, "LDA": 5.27}, "crystal's_formation_energy_eV_per_formula_unit": {"r²SCAN+rVV10": -1.3, "PBEsol": -1.75, "RPBE": -1.27, "LDA": -1.85}, "bulk_lattices_ang": {"r²SCAN+rVV10": {"a": 5.307}, "PBEsol": {"a": 5.313}, "RPBE": {"a": 5.385}, "LDA": {"a": 5.287}}, "run_times": ["r²SCAN+rVV10 fit of a bulk lattice, in VASP, 3 runs (2 to 3 atoms): 133 to 2,502 s each on 16 vCPUs (AMD EPYC, Intel Xeon).", "PBEsol fit of a bulk lattice, in VASP, 3 runs (2 to 3 atoms): 43 to 775 s each on 16 vCPUs (AMD EPYC).", "RPBE fit of a bulk lattice, in VASP, 3 runs (2 to 3 atoms): 58 to 839 s each on 16 vCPUs (AMD EPYC).", "LDA fit of a bulk lattice, in VASP, 3 runs (2 to 3 atoms): 46 to 757 s each on 16 vCPUs (AMD EPYC).", "PBEsol relaxation of a slab, in VASP, 6 runs (50 to 71 atoms): 371 to 1,340 s each on 32 vCPUs (AMD EPYC).", "r²SCAN+rVV10 single point of a slab, in VASP, 6 runs (50 to 71 atoms): 595 to 6,972 s each on 32 vCPUs (AMD EPYC).", "PBEsol relaxation of a slab, in VASP, 6 runs (9 to 24 atoms): 141 to 1,016 s each on 16 vCPUs (AMD EPYC, Intel Xeon).", "r²SCAN+rVV10 single point of a slab, in VASP, 7 runs (9 to 24 atoms): 230 to 1,472 s each on 16 vCPUs (AMD EPYC, Intel Xeon).", "PBEsol single point of a slab, in VASP, 9 runs (50 to 71 atoms): 1,282 to 4,074 s each on 32 vCPUs (AMD EPYC, Intel Xeon).", "PBEsol single point of a slab, in VASP, 6 runs (9 to 24 atoms): 120 to 585 s each on 16 vCPUs (AMD EPYC, Intel Xeon).", "RPBE single point of a slab, in VASP, 3 runs (69 to 71 atoms): 2,100 to 3,161 s each on 32 vCPUs (AMD EPYC, Intel Xeon).", "RPBE single point of a slab, in VASP, 6 runs (9 to 24 atoms): 90 to 521 s each on 16 vCPUs (AMD EPYC, Intel Xeon).", "LDA single point of a slab, in VASP, 3 runs (69 to 71 atoms): 2,563 to 3,361 s each on 32 vCPUs (AMD EPYC).", "LDA single point of a slab, in VASP, 6 runs (9 to 24 atoms): 70 to 552 s each on 16 vCPUs (AMD EPYC, Intel Xeon)."]}